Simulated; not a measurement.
{"formula": "Tl2PbNpS4", "space_group": "P2/m", "property": "orbital make-up of the electronic states", "method": {"name": "r²SCAN+rVV10, with Löwdin's projections of the states", "program": "our DFT code", "known_error": "In our tests on 61 crystals, our DFT code and VASP agreed within 0.05 eV on a centre and 1 point on a share nine times in ten, but another choice of orbitals often changes a share by 10 to 60% of itself, and typically moves a centre by 0.1 eV, or by 0.3 for an early metal's d and 0.7 for a metal's p."}, "notes": ["Our DFT code projects the states on free atoms' orbitals, made orthogonal by Löwdin's method, and our own script averages over energy, so counts and shares are approximate.", "A shell's centre is the mean energy of the middle 80% of its filled states, over all its element's atoms, and its marks are the means around their 10% and 90% points. Its count includes its share of the bonds, so a formally empty shell has one too.", "Energies are from the valence-band top, and states are counted down to −12 eV, or −17 for Tl 6s, Tl 6p, Pb 6s, Pb 6p, Np 6d and S 3p. A shell may have gaps between its marks, so its centre is a mean and needn't be a level. Weight in a distant band can pull a mark far out, and the centre too.", "In reality the 5f states of Np are much changed by spin–orbit coupling and by correlation, which are left out, so their figures are only a rough guide.", "The shares of the highest filled and the lowest empty state are means over any states that are degenerate with them. Those within 0.3 eV can differ, since a flatter band nearby can outweigh that state.", "The rest of the states lies in shells that aren't named, such as most elements' outer s, or in no orbital, as between the atoms. Most metals' empty p shells aren't projected on, so their neighbours' counts and shares take in part of that weight.", "The d shell of Np is wide enough to take in part of the neighbours' states, so its weight in the filled states can be too high.", "These states are calculated without spin–orbit coupling, which would split Pb 6p and Tl 6p.", "The remaining notes are on the crystal's structure and ground state.", "A partly filled 5f shell has several states in r²SCAN, and a calculation can end in one that is up to 0.1 eV per atom above the lowest, with another gap and another ranking of the magnetic orders.", "The ground state's moments on neptunium are the spins alone, without the orbital moments that spin–orbit coupling brings. The real moments on neptunium, and their order, may be quite different, or they may vanish.", "r²SCAN puts the filled 5f levels of neptunium too high and the empty ones too low, so the real gap may be much wider than r²SCAN's.", "r²SCAN+rVV10 can choose the wrong magnetic order, or give one to a crystal that really has none."], "values": {"filled_shells": {"Tl 6s": {"electrons_per_atom": 1.9, "centre_eV": -4.78, "lower_mark_eV": -6.3, "upper_mark_eV": -1.3}, "Tl 6p": {"electrons_per_atom": 0.9, "centre_eV": null, "lower_mark_eV": null, "upper_mark_eV": -1.9}, "Pb 6s": {"electrons_per_atom": 1.9, "centre_eV": -6.93, "lower_mark_eV": -9.7, "upper_mark_eV": -1.1}, "Pb 6p": {"electrons_per_atom": 1.5, "centre_eV": null, "lower_mark_eV": null, "upper_mark_eV": -2.0}, "Np 6d": {"electrons_per_atom": 2.3, "centre_eV": null, "lower_mark_eV": null, "upper_mark_eV": -1.5}, "Np 5f": {"electrons_per_atom": 3.9, "centre_eV": -1.36, "lower_mark_eV": -2.5, "upper_mark_eV": -0.7}, "S 3p": {"electrons_per_atom": 4.5, "centre_eV": -2.7, "lower_mark_eV": -4.7, "upper_mark_eV": -1.3}}, "shares_within_0.3_eV_of_the_valence_band_top_percent": {"S 3p": 55, "Tl 6s": 14, "Np 5f": 12, "Pb 6s": 10, "Np 6d": 4, "Pb 6p": 2, "Tl 6p": 1, "the rest": 3}, "shares_within_0.3_eV_of_the_conduction_band_bottom_percent": {"Np 5f": 79, "S 3p": 11, "Tl 6p": 4, "Np 6d": 3, "Pb 6p": 1, "the rest": 2}, "shares_of_the_highest_filled_state_percent": {"S 3p": 61, "Tl 6s": 13, "Np 5f": 12, "Pb 6s": 10, "the rest": 2}, "shares_of_the_lowest_empty_state_percent": {"Np 5f": 81, "S 3p": 6, "Tl 6p": 5, "Np 6d": 4, "Pb 6p": 1, "the rest": 2}}, "structure": {"cell": {"a": 7.217, "b": 4.11, "c": 7.683, "beta": 107.52}, "sites": [["Tl", "1a", 0, 0, 0], ["Tl", "1e", 0.5, 0.5, 0], ["Pb", "1f", 0, 0.5, 0.5], ["Np", "1g", 0.5, 0, 0.5], ["S", "2m", 0.2649, 0, 0.7081], ["S", "2n", 0.2851, 0.5, 0.297]], "relaxed_in": "r²SCAN+rVV10", "starting_structure": "a calculated one from the Alexandria database"}, "ground_state": {"method": "r²SCAN+rVV10", "program": "our DFT code", "energy_above_hull_meV_per_atom": 9, "magnetic_order": "antiferromagnetic"}, "notes_on_the_results": {"notes": ["Part of Tl 6p lies far down, among the s bands, which pull its lower mark down to −12.6 eV, and can pull its centre too, which comes out at −4.84 eV, so neither is given as a value.", "Part of Pb 6p lies far down, among the s bands, which pull its lower mark down to −12.5 eV, and can pull its centre too, which comes out at −4.42 eV, so neither is given as a value.", "Part of Np 6d lies far down, among the s bands, which pull its lower mark down to −12.7 eV, and can pull its centre too, which comes out at −4.83 eV, so neither is given as a value."]}, "run_times": {"this_property": ["Our DFT code, r²SCAN+rVV10 single point with density of states (16 atoms, 84 k-points, 448-point k-mesh for the density of states, spin-polarised): 2.4 min on 16 vCPUs (Intel Xeon)."]}}